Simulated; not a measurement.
{"formula": "C8H14ClNO", "space_group": "P2_1", "property": "orbital make-up of the electronic states", "method": {"name": "r²SCAN+rVV10, with Löwdin's projections of the states", "program": "our DFT code", "known_error": "In our tests on 61 crystals, our DFT code and VASP agreed within 0.05 eV on a centre and 1 point on a share nine times in ten, but another choice of orbitals often changes a share by 10 to 60% of itself, and typically moves a centre by 0.1 eV, or by 0.3 for an early metal's d and 0.7 for a metal's p."}, "notes": ["Our DFT code projects the states on free atoms' orbitals, made orthogonal by Löwdin's method, and our own script averages over energy, so counts and shares are approximate.", "A shell's centre is the mean energy of the middle 80% of its filled states, over all its element's atoms, and its marks are the means around their 10% and 90% points. Its count includes its share of the bonds, so a formally empty shell has one too.", "What a shell has below the lowest energy that is counted, as in the 2s bands of N, O and F, is left out, so its count can be short.", "Energies are from the valence-band top, and states are counted down to −12 eV. A shell may have gaps between its marks, so its centre is a mean and needn't be a level. Weight in a distant band can pull a mark far out, and the centre too.", "The shares of the highest filled and the lowest empty state are means over any states that are degenerate with them. Those within 0.3 eV can differ, since a flatter band nearby can outweigh that state.", "The rest of the states lies in shells that aren't named, such as most elements' outer s, or in no orbital, as between the atoms.", "The remaining notes are on the crystal's structure and ground state.", "In a crystal of molecules, the gap in r²SCAN+rVV10 was typically 35 to 45% narrower than by G₀W₀ in our tests."], "values": {"filled_shells": {"C 2p": {"electrons_per_atom": 2.9, "centre_eV": -4.36, "lower_mark_eV": -8.8, "upper_mark_eV": -0.8}, "H 1s": {"electrons_per_atom": 0.6, "centre_eV": -5.65, "lower_mark_eV": -9.7, "upper_mark_eV": -2.8}, "O 2p": {"electrons_per_atom": 5.0, "centre_eV": -4.29, "lower_mark_eV": -7.9, "upper_mark_eV": -1.9}, "N 2p": {"electrons_per_atom": 3.9, "centre_eV": -7.74, "lower_mark_eV": -9.7, "upper_mark_eV": -3.9}, "Cl 3p": {"electrons_per_atom": 5.7, "centre_eV": -1.45, "lower_mark_eV": -2.2, "upper_mark_eV": -1.2}}, "shares_within_0.3_eV_of_the_valence_band_top_percent": {"C 2p": 87, "H 1s": 9, "Cl 3p": 2, "N 2p": 1, "O 2p": 1, "the rest": 1}, "shares_within_0.3_eV_of_the_conduction_band_bottom_percent": {"C 2p": 87, "H 1s": 5, "the rest": 8}, "shares_of_the_highest_filled_state_percent": {"C 2p": 88, "H 1s": 9, "Cl 3p": 2, "N 2p": 1, "O 2p": 1}, "shares_of_the_lowest_empty_state_percent": {"C 2p": 84, "H 1s": 9, "the rest": 6}}, "structure": {"cell": {"a": 7.409, "b": 7.228, "c": 8.697, "beta": 105.99}, "sites": [["C", "2a", 0.0531, 0, 0.3439], ["C", "2a", 0.0531, 0.5128, 0.4037], ["C", "2a", 0.094, 0.5281, 0.5697], ["C", "2a", 0.1889, 0.5423, 0.324], ["C", "2a", 0.2786, 0.5734, 0.6504], ["C", "2a", 0.3724, 0.5903, 0.4066], ["C", "2a", 0.416, 0.6053, 0.5726], ["C", "2a", 0.4839, 0.1238, 0.6824], ["H", "2a", -0.0059, 0.4061, 0.7577], ["H", "2a", 0.0891, 0.9783, 0.6642], ["H", "2a", 0.0216, 0.7909, 0.9774], ["H", "2a", 0.091, 0.1313, 0.2981], ["H", "2a", 0.1795, 0.9404, 0.4237], ["H", "2a", 0.1746, 0.9434, 0.9837], ["H", "2a", 0.1524, 0.531, 0.1949], ["H", "2a", 0.2494, 0.6777, 0.8698], ["H", "2a", 0.3139, 0.4561, 0.8755], ["H", "2a", 0.3571, 0.1881, 0.607], ["H", "2a", 0.4443, -0.0062, 0.7291], ["H", "2a", 0.4699, 0.6231, 0.8708], ["H", "2a", 0.4429, 0.1421, 0.3581], ["H", "2a", 0.4583, 0.7126, 0.214], ["O", "2a", 0.1519, 0.8099, 0.9771], ["N", "2a", 0.3308, 0.5832, 0.8246], ["Cl", "2a", 0.2594, 0.2258, 0.0092]], "relaxed_in": "r²SCAN+rVV10", "starting_structure": "a measured one from the Crystallography Open Database"}, "ground_state": {"method": "r²SCAN+rVV10", "program": "our DFT code", "energy_above_hull_meV_per_atom": 94, "magnetic_order": "none"}, "notes_on_the_results": {"notes": ["The remaining notes are on the crystal's structure and ground state.", "Its volume ends 9% smaller than in the measured structure from which it began. The calculation leaves out thermal and zero-point expansion."]}, "run_times": {"this_property": ["Our DFT code, r²SCAN+rVV10 single point with density of states (50 atoms, 48 k-points, 448-point k-mesh for the density of states): 65 s on 16 vCPUs (AMD EPYC)."]}}